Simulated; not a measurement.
{"material": "amorphous Zn₅₈Sn₄₂ oxide", "family": "amorphous oxide semiconductors", "design": {"base": "Sn", "second": "Zn", "second_percent": 58, "third": null, "third_percent": 0, "fourth": null, "fourth_percent": 0}, "nominal_atomic_percent": {"O": 58.68, "Sn": 17.36, "Zn": 23.97}, "method": "One cell of this glass, which learned potentials quenched from the melt and DFT then relaxed. One cell's values scatter about the glass's. Springs kept the hot anions from pairing. So fast a quench leaves more disorder than a real glass has, and the composition may really crystallise or unmix. VASP then calculated the cells in r²SCAN+rVV10 at one k-point, without spin. A cell counts as relaxed if no force is over 0.15 eV/Å. A learned potential proposes how the ions follow a strain or a field, and directions in which it slides are pinned. That can leave one cell's modulus a fifth too high. The moduli are Voigt's averages, an upper bound. Neighbours are counted within 1.32 times the cation's usual distance to its three nearest anions, and their means are over the cations. The mean bond length averages each kind of bond's median. The formation energy is from the elements' crystals and molecules, whose runs had their own cutoff and k-meshes, with no correction. The electrons' responses are plain r²SCAN's. The spectrum is of independent electrons on a finer mesh, with the empty bands raised by HSE06's shift. Tauc's line is fitted where α is 30,000 to 200,000 per cm, and no gap is given where it ends well below the cells' lowest transitions. The index is at 633 nm, from ε∞ in a finite field, with that spectrum's dispersion.", "check_against_measurements": {"summary": "Against measurements on dense films and bulk glasses of oxides and oxynitrides, this method's mean error, and its root-mean-square error in a change, were: density 1% low and 5% (45 cases); Young's modulus 18% low and 21% (29 cases); index 1% high and 3% (34 cases); dielectric constant κ 3% low and 37% (76 cases); Tauc gap 13% low and 23% (31 cases, and 1 with no value). Over amorphous materials of all sorts, they were 1% high and 2% for 50 bond lengths, and 1% high and 13% for 53 coordination numbers. No formation energy or thermal conductivity was compared.", "properties": {"density": {"bar": "met", "least_change_taken_as_resolved": "12%"}, "Young's modulus": {"bar": "missed, with an error in a change of 21% (23% among films), against a bar of 11% and 64% for predicting no change", "least_change_taken_as_resolved": "26%"}, "refractive index": {"bar": "missed, with an error in a change of 4.1% among films, against a bar of 3.5% and 19% for predicting no change", "least_change_taken_as_resolved": "7%"}, "dielectric constant κ": {"bar": "missed, with an error in a change of 37% (45% among films), against a bar of 15% and 90% for predicting no change", "least_change_taken_as_resolved": "57%"}, "mean bond length": {"bar": "missed, with an error in a change of 2.7% among films, against a bar of 2% and 22% for predicting no change", "least_change_taken_as_resolved": "4%"}, "mean coordination number": {"bar": "missed, with an error in a change of 13% (15% among films), against a bar of 10% and 69% for predicting no change", "least_change_taken_as_resolved": "17%"}}}, "atoms_in_the_cell": {"O": 60, "Sn": 18, "Zn": 24}, "density_g_per_cm3": 6.176, "youngs_modulus_gpa": 117.801, "mean_coordination": 5.0, "mean_bond_length_angstrom": 2.037, "formation_energy_ev_per_atom": -1.66, "bulk_modulus_gpa": 110.503, "shear_modulus_gpa": 44.543, "failures": [], "structure_from_the_learned_potential": {"cubic_cell_side_angstrom": 10.792, "positions_angstrom": {"O": [[2.507, 1.241, 0.732], [5.748, 5.284, 2.882], [9.61, 0.218, 5.183], [0.601, 3.021, 3.825], [1.701, 9.242, 10.368], [3.99, 8.965, 4.429], [8.094, 9.333, 2.619], [8.691, 2.491, 10.395], [0.344, 5.356, 2.467], [0.261, 0.359, 2.385], [3.965, 3.878, 10.404], [4.813, 0.632, 5.266], [7.039, 9.884, 10.126], [5.609, 2.59, 2.48], [0.246, 7.776, 7.372], [4.953, 5.997, 7.857], [7.273, 4.11, 8.233], [8.238, 5.123, 5.828], [1.042, 10.235, 7.728], [5.285, 10.56, 1.74], [2.912, 0.674, 3.355], [3.485, 9.671, 6.815], [5.882, 7.937, 2.792], [1.141, 9.481, 4.749], [2.292, 5.04, 7.363], [3.61, 6.196, 1.55], [8.068, 3.846, 2.551], [6.11, 7.284, 5.512], [2.84, 8.647, 1.949], [9.324, 7.977, 5.271], [5.396, 4.256, 5.752], [10.743, 7.87, 2.113], [6.014, 1.819, 10.45], [8.403, 6.514, 3.247], [10.288, 2.577, 6.853], [7.498, 7.436, 0.637], [9.664, 10.135, 0.151], [10.598, 0.965, 9.372], [2.958, 3.639, 2.634], [9.303, 9.665, 7.923], [1.645, 6.007, 10.429], [3.087, 7.672, 8.843], [3.082, 6.102, 4.494], [4.865, 2.015, 8.123], [1.776, 1.394, 5.979], [8.524, 1.255, 1.945], [7.012, 9.749, 5.149], [10.025, 7.64, 10.159], [2.003, 2.732, 8.871], [7.266, 2.386, 5.358], [3.984, 10.767, 9.73], [4.828, 8.147, 10.723], [0.294, 2.85, 1.156], [7.902, 6.981, 7.809], [0.156, 5.663, 5.4], [6.41, 4.381, 0.441], [7.349, 0.876, 7.741], [10.154, 5.042, 8.167], [5.869, 9.215, 7.922], [9.137, 5.209, 0.46]], "Sn": [[4.031, 7.327, 3.224], [2.887, 7.585, 0.136], [10.779, 6.3, 0.693], [10.505, 9.405, 6.194], [2.813, 10.621, 5.169], [0.986, 1.497, 7.834], [10.111, 1.224, 0.625], [5.279, 9.202, 5.985], [5.819, 0.369, 9.017], [7.184, 2.491, 1.13], [4.515, 4.295, 1.553], [7.451, 5.679, 1.675], [6.595, 5.643, 6.86], [10.723, 9.37, 9.398], [9.574, 6.406, 6.783], [7.492, 8.054, 4.128], [1.752, 2.022, 2.38], [6.312, 9.023, 1.071]], "Zn": [[3.508, 10.442, 0.966], [8.371, 3.312, 6.686], [3.428, 1.929, 9.955], [0.587, 4.29, 6.776], [1.114, 9.382, 2.651], [9.144, 8.548, 1.118], [7.734, 0.586, 5.834], [2.877, 9.646, 8.634], [9.191, 10.791, 3.241], [1.798, 4.858, 3.696], [2.474, 4.557, 9.312], [8.737, 1.199, 8.883], [5.396, 2.284, 6.3], [6.559, 3.77, 4.043], [10.314, 6.65, 3.779], [7.726, 8.706, 8.647], [1.848, 6.86, 7.678], [4.964, 0.89, 3.286], [5.707, 3.504, 9.299], [8.832, 4.414, 9.483], [0.002, 1.769, 5.067], [5.063, 7.612, 8.858], [9.978, 3.759, 2.545], [3.798, 5.281, 6.148]]}}, "structure_relaxed_by_dft": {"cubic_cell_side_angstrom": 10.785, "positions_angstrom": {"O": [[2.479, 1.236, 0.722], [5.729, 5.298, 2.882], [9.599, 0.213, 5.185], [0.603, 3.024, 3.83], [1.701, 9.237, 10.371], [3.995, 8.951, 4.414], [8.088, 9.328, 2.612], [8.681, 2.487, 10.383], [0.345, 5.349, 2.47], [0.257, 0.36, 2.388], [3.958, 3.876, 10.397], [4.806, 0.623, 5.271], [7.037, 9.888, 10.123], [5.594, 2.592, 2.474], [0.241, 7.776, 7.371], [4.946, 5.992, 7.854], [7.265, 4.11, 8.223], [8.24, 5.121, 5.829], [1.043, 10.224, 7.729], [5.285, 10.56, 1.748], [2.905, 0.669, 3.347], [3.464, 9.617, 6.799], [5.885, 7.928, 2.783], [1.136, 9.463, 4.747], [2.297, 5.045, 7.352], [3.615, 6.185, 1.534], [8.049, 3.846, 2.549], [6.106, 7.276, 5.511], [2.839, 8.63, 1.954], [9.315, 7.971, 5.271], [5.4, 4.256, 5.748], [10.735, 7.868, 2.114], [6.003, 1.823, 10.443], [8.397, 6.505, 3.245], [10.282, 2.57, 6.849], [7.496, 7.435, 0.629], [9.657, 10.13, 0.137], [10.608, 0.982, 9.372], [2.954, 3.631, 2.637], [9.296, 9.673, 7.919], [1.645, 6.001, 10.43], [3.087, 7.665, 8.849], [3.079, 6.095, 4.492], [4.858, 2.015, 8.112], [1.766, 1.364, 5.969], [8.517, 1.253, 1.943], [7.0, 9.744, 5.132], [10.03, 7.628, 10.146], [2.023, 2.734, 8.846], [7.266, 2.383, 5.343], [3.986, 10.754, 9.73], [4.836, 8.135, 10.721], [0.286, 2.855, 1.161], [7.898, 6.982, 7.808], [0.166, 5.662, 5.403], [6.403, 4.385, 0.436], [7.345, 0.885, 7.732], [10.149, 5.036, 8.165], [5.866, 9.225, 7.911], [9.127, 5.204, 0.465]], "Sn": [[4.037, 7.307, 3.217], [2.889, 7.581, 0.138], [10.771, 6.291, 0.701], [10.495, 9.4, 6.191], [2.812, 10.595, 5.158], [0.99, 1.493, 7.827], [10.104, 1.227, 0.621], [5.276, 9.192, 5.975], [5.817, 0.378, 9.01], [7.176, 2.488, 1.128], [4.505, 4.29, 1.553], [7.438, 5.684, 1.67], [6.595, 5.64, 6.86], [10.724, 9.357, 9.388], [9.571, 6.402, 6.783], [7.489, 8.05, 4.122], [1.745, 2.021, 2.379], [6.311, 9.024, 1.072]], "Zn": [[3.5, 10.441, 0.976], [8.369, 3.298, 6.68], [3.431, 1.929, 9.956], [0.6, 4.279, 6.778], [1.115, 9.375, 2.655], [9.142, 8.544, 1.108], [7.722, 0.581, 5.826], [2.879, 9.646, 8.627], [9.186, 10.784, 3.241], [1.784, 4.844, 3.719], [2.474, 4.563, 9.301], [8.75, 1.191, 8.864], [5.401, 2.286, 6.292], [6.552, 3.779, 4.043], [10.31, 6.65, 3.782], [7.722, 8.706, 8.652], [1.854, 6.867, 7.672], [4.956, 0.898, 3.292], [5.699, 3.515, 9.288], [8.823, 4.408, 9.479], [10.782, 1.761, 5.056], [5.062, 7.619, 8.847], [9.959, 3.76, 2.546], [3.807, 5.298, 6.147]]}}, "run_times": ["melt and quench on the learned potential PET-MAD-S 1.6 (with VASP's single points, to correct its pressure), 6 runs (99 to 102 atoms): 2,045 to 4,440 s each on 16 vCPUs (AMD EPYC, Intel Xeon).", "r²SCAN+rVV10 relaxation in VASP, 6 runs (99 to 102 atoms): 900 to 1,760 s each on 16 vCPUs (AMD EPYC).", "r²SCAN response to a field in VASP, 4 runs (99 to 102 atoms): 1,688 to 4,333 s each on 16 vCPUs (AMD EPYC, Intel Xeon).", "r²SCAN+rVV10 force constants in VASP, 4 runs (99 to 102 atoms): 1,929 to 3,248 s each on 16 vCPUs (AMD EPYC, Intel Xeon).", "r²SCAN+rVV10 elastic constants in VASP, 6 runs (99 to 102 atoms): 2,165 to 4,406 s each on 16 vCPUs (AMD EPYC, Intel Xeon).", "HSE06 levels in VASP, 4 runs (99 to 102 atoms): 207 to 465 s each on 16 vCPUs (AMD EPYC, Intel Xeon).", "r²SCAN optical spectrum in VASP, 4 runs (99 to 102 atoms): 1,574 to 3,528 s each on 16 vCPUs (AMD EPYC)."]}